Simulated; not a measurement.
{"subject": "A step of wet etching: the Si–O bond of Si(OSiH₃)F₂–OSiH₃, attacked in water by H₃PO₄, with 6 further water molecules", "context": "The cluster is a free molecule that stands for one site of SiO₂, with no lattice to hold it. The etchant is met in hot phosphoric acid. Clusters and etchants are crossed systematically, so this needn't be a workable etch, and one step's rate isn't a film's etch rate.", "cluster_smiles": "F[Si:1](F)(O[SiH3])[O:2][SiH3]", "etchant_smiles": "[OH:3]P(O)(O)=O", "numbered_atoms": "1 is the centre, 2 leaves it, and 3 or an atom like it attacks. Protons on N, O, S and halogens are free to move, so the names are of the starting forms.", "total_charge": 0, "method": {"search": "A learned potential (OrbMol-v2), with a correction for the solvent that we fitted to DFT, searched at random for the complexes, intermediates and saddles, with protons passing directly or by way of the other molecules. It kept only paths on which the named etchant breaks the named bond, though a water may bind the centre too, and which leave the cluster's other bonds whole. So an attack by another of the molecules, on another bond or on a capping group may be faster. Most of that search ran on a quicker network that we taught to copy the potential, which then refined the lowest. All structures are closed shells, so no path by way of radicals, or of the solid's own electrons and holes, was searched.", "structures_and_vibrations": "B3LYP-D4 in PySCF, in a C-PCM continuum of water with SMD's radii (but at least 2 Å for metals), then converged the lowest candidates, followed each saddle downhill to both its ends by relaxations in short steps, and gave the vibrations, by differences of its forces. Its basis is def2-SVP on H to F, and def2-TZVP on heavier atoms without the main groups' f functions, with diffuse functions on N, chalcogens and halogens. Every structure, vibration and energy here is from DFT or beyond. ", "energies": "Final energies are single points by PySCF, in the def2-TZVPD basis with density fitting, in SMD's continuum of water at 25 °C, with SMD18's radii for Br and I and at least 2 Å for each metal. Elements past Kr have def2's scalar-relativistic core potentials, and there is no other relativity, no spin–orbit coupling and no counterpoise correction. The second continuum is C-PCM, with 1.2 times the van der Waals radii (1.32 Å for H, and at least 2.4 Å for metals) and no surface tensions. The values in a vacuum are on the same structures. There most ions with two or more negative charges don't bind their last electrons, which only the basis holds in. CCSD(T) is a composite estimate of its basis limit in a vacuum, with ωB97M-V's solvation energy added: Hartree–Fock in quadruple zeta, MP2's correlation extrapolated from triple and quadruple zeta (both by PySCF), and Psi4's DLPNO-CCSD(T) less its local MP2 in triple zeta, with its normal cut-offs, but for a tight one on pairs and looser ones on triples. The bases are jun-cc-pV(n+d)Z for H, B to F and Al to Cl, cc-pwCVnZ for the d block, and aug-cc-pwCVnZ less its highest diffuse shell for the heavier p block, with core potentials from Cu on. The d block's outer cores and the heavier p block's d shells are correlated, and other cores are frozen. On 14 small reactions of ours, the local approximation was 0.014 eV (0.6% of their mean size) from canonical CCSD(T) on average, and at most 0.04 eV (3%), and bound every complex a little too weakly.", "charges_and_bond_orders": "Charges, Wiberg's bond orders (both in intrinsic atomic orbitals) and frontier levels are ωB97M-V's in SMD. Atoms are numbered by their lines in that point's own structure, and angles are in degrees.", "free_energies": "A free energy adds to each method's energy the zero-point and thermal terms of a rigid rotor and harmonic oscillator, with Grimme's free-rotor entropy for soft modes, at 1 mol/L. Each state is the lowest arrangement that was found for it, with no symmetry number or entropy of conformers, so values are for one bond. Changes of conformer and of hydrogen bonds, the moves of protons away from an intermediate's centre or within the reactants' and products' complexes, and a metal's uptake of water are all taken to be fast.", "barriers_and_rates": "The barrier is the largest rise in free energy along the path, from the separate reactants, their complex, or any intermediate that is reached before that rise's top. B3LYP-D4, with estimated thermal terms, judges which minima off the path are so reached. But where such a minimum seemed deep enough to raise the barrier, and its way in lay within about 30 kJ/mol of that top, ωB97M-V at 25 °C settles it for all methods. Every method's barrier is along the path that is lowest by ωB97M-V, which needn't be its own lowest. Rates are Eyring's, with no tunnelling or recrossing. The continuum is that of pure water at 25 °C at every temperature, which is a rough stand-in for a hot or concentrated bath, and its own entropy is counted in the energy. Bringing molecules together costs a gas's entropy here, so a barrier from the separate reactants probably grows too fast with temperature, by roughly 15 kJ/mol in 100 K, and these rates give no reliable activation energy."}, "known_errors": "These calculations missed their check against measurements, in every method. On 31 measured rates of molecules in water, ωB97M-V's barriers are 13 kJ/mol (17%) off on average, which is over a hundredfold in rate. It orders 49 of 53 clearly different pairs of molecules' rates rightly, but its differences are about as far off as the measured ones are large. Against 19 etch rates of Si, Ge and their compounds, each taken as one site's barrier, it's 27 kJ/mol (30%) off, and orders only 16 of 21 clear pairs rightly, so it doesn't predict selectivities. Its 22 activation energies are 30 kJ/mol (51%) too low on average. No molecule tested an oxidation, fluoride's attack on Si, or any bond of Si or Ge but Si–O, and nothing tested HfO₂, ZrO₂, a low-k film or any III–V compound but AlN. For Si–O bonds, ωB97M-V's barriers are 13 kJ/mol (19%) too high on average for four methylsiloxanes with H₃O⁺ and OH⁻, but 30 (30%) too low against six etch rates of silica. In our own tests, three new searches in place of the one, with an earlier and less thorough way of following them up, moved 102 barriers by 4 kJ/mol (6%) on average, 13 of them by over 10, and by at most 26. Converging and vibrating the structures again in a triple-zeta basis on every atom moved 21 smaller cases' barriers by 1.2 kJ/mol (1.4%) on average, and by at most 4. The forces leave out the grid's response. Adding it, on a finer grid, moved 34 structures' free energies by 0.3 kJ/mol on average (0.4% of a typical barrier), and by at most 3.", "separate_reactants": {"about": "The zero of every level is the cluster alone at 1 mol/L, and the etchant together with its waters at 1 mol/L, each in the continuum.", "cluster": {"centre": "Si2", "centre's_charge": 2.09, "centre's_neighbours": [{"atoms": "Si2–O6", "group": "O(Si), which leaves", "length_ang": 1.59, "bond_order": 0.78, "charge": -1.02, "hydrogen_bonds_accepted": 0}, {"atoms": "Si2–F1", "group": "F", "length_ang": 1.597, "bond_order": 0.64, "charge": -0.58, "hydrogen_bonds_accepted": 0, "angle_from_the_leaving_atom": 109}, {"atoms": "Si2–F3", "group": "F", "length_ang": 1.596, "bond_order": 0.64, "charge": -0.58, "hydrogen_bonds_accepted": 0, "angle_from_the_leaving_atom": 109}, {"atoms": "Si2–O4", "group": "O(Si)", "length_ang": 1.589, "bond_order": 0.78, "charge": -1.02, "hydrogen_bonds_accepted": 0, "angle_from_the_leaving_atom": 115}], "highest_filled_eV": -11.351, "lowest_empty_eV": 0.655, "imaginary_modes_counted_as_real_per_cm": ["36i"]}, "etchant_with_its_waters": {"molecules": "H₃PO₄ + 6 H₂O", "highest_filled_eV": -11.023}}, "mechanism": "associative: the centre takes a new group, and the bond breaks afterwards", "lowest_path_found": [{"point": "the reactants' complex", "molecules": "Si₃H₆O₂F₂ + H₃PO₄ + 6 H₂O", "free_energy_at_25_C_kJ_per_mol": {"ωB97M-V": 25.2, "PBE0-D3(BJ)": 31.8, "r²SCAN-D4": 25.9, "LC-ωPBE-D3(BJ)": 28.9, "ωB97M-V in C-PCM": 38.3}, "energy_without_thermal_terms_by_ωB97M-V_kJ_per_mol": -42.8, "centre": "Si2", "centre's_charge": 2.06, "centre's_neighbours": [{"atoms": "Si2–O6", "group": "O(Si), which leaves", "length_ang": 1.59, "bond_order": 0.78, "charge": -1.01, "hydrogen_bonds_accepted": 0}, {"atoms": "Si2–F1", "group": "F", "length_ang": 1.594, "bond_order": 0.64, "charge": -0.57, "hydrogen_bonds_accepted": 0, "angle_from_the_leaving_atom": 112}, {"atoms": "Si2–F3", "group": "F", "length_ang": 1.602, "bond_order": 0.64, "charge": -0.58, "hydrogen_bonds_accepted": 0, "angle_from_the_leaving_atom": 107}, {"atoms": "Si2–O4", "group": "O(Si)", "length_ang": 1.6, "bond_order": 0.76, "charge": -1.01, "hydrogen_bonds_accepted": 0, "angle_from_the_leaving_atom": 116}]}, {"point": "saddle 1", "what": "Between the two ends of its descents, Si2–O10 forms, H33 moves from O8 to O16 and H35 moves from O16 to O15.", "unstable_mode_per_cm": "141i", "that_mode_mostly_changes": ["Si2–O10"], "free_energy_at_25_C_kJ_per_mol": {"ωB97M-V": 48.3, "PBE0-D3(BJ)": 56.0, "r²SCAN-D4": 48.6, "LC-ωPBE-D3(BJ)": 52.2, "ωB97M-V in C-PCM": 64.4}, "energy_without_thermal_terms_by_ωB97M-V_kJ_per_mol": -28.9, "centre": "Si2", "centre's_charge": 2.0, "centre's_neighbours": [{"atoms": "Si2–O6", "group": "O(Si), which leaves", "length_ang": 1.627, "bond_order": 0.71, "charge": -1.01, "hydrogen_bonds_accepted": 1}, {"atoms": "Si2–F1", "group": "F", "length_ang": 1.642, "bond_order": 0.58, "charge": -0.61, "hydrogen_bonds_accepted": 0, "angle_from_the_leaving_atom": 99}, {"atoms": "Si2–F3", "group": "F", "length_ang": 1.602, "bond_order": 0.64, "charge": -0.57, "hydrogen_bonds_accepted": 0, "angle_from_the_leaving_atom": 116}, {"atoms": "Si2–O4", "group": "O(Si)", "length_ang": 1.603, "bond_order": 0.76, "charge": -1.01, "hydrogen_bonds_accepted": 0, "angle_from_the_leaving_atom": 120}, {"atoms": "Si2–O10", "group": "O(P)", "length_ang": 2.278, "bond_order": 0.21, "charge": -0.98, "hydrogen_bonds_accepted": 1, "angle_from_the_leaving_atom": 81}], "other_changing_bonds": [{"atoms": "O8–H33", "length_ang": 1.045, "bond_order": 0.61}, {"atoms": "O16–H33", "length_ang": 1.473, "bond_order": 0.22}]}, {"point": "intermediate 1", "what": "an adduct", "molecules": "Si₃H₈PO₆F₂⁻ + H₃O⁺ + 5 H₂O", "free_energy_at_25_C_kJ_per_mol": {"ωB97M-V": 33.4, "PBE0-D3(BJ)": 38.3, "r²SCAN-D4": 29.2, "LC-ωPBE-D3(BJ)": 34.0, "ωB97M-V in C-PCM": 56.6}, "energy_without_thermal_terms_by_ωB97M-V_kJ_per_mol": -53.6, "centre": "Si2", "centre's_charge": 1.94, "centre's_neighbours": [{"atoms": "Si2–O6", "group": "O(Si), which leaves", "length_ang": 1.686, "bond_order": 0.64, "charge": -0.99, "hydrogen_bonds_accepted": 2}, {"atoms": "Si2–F1", "group": "F", "length_ang": 1.717, "bond_order": 0.49, "charge": -0.62, "hydrogen_bonds_accepted": 0, "angle_from_the_leaving_atom": 90}, {"atoms": "Si2–F3", "group": "F", "length_ang": 1.641, "bond_order": 0.59, "charge": -0.58, "hydrogen_bonds_accepted": 1, "angle_from_the_leaving_atom": 117}, {"atoms": "Si2–O4", "group": "O(Si)", "length_ang": 1.645, "bond_order": 0.71, "charge": -1.02, "hydrogen_bonds_accepted": 0, "angle_from_the_leaving_atom": 123}, {"atoms": "Si2–O10", "group": "O(P)", "length_ang": 1.765, "bond_order": 0.52, "charge": -0.98, "hydrogen_bonds_accepted": 0, "angle_from_the_leaving_atom": 88}]}, {"point": "saddle 2", "what": "Between the two ends of its descents, H30 moves from O8 to O14, H33 moves from O17 to O6 and H36 moves from O14 to O17.", "unstable_mode_per_cm": "396i", "that_mode_mostly_changes": ["O6–H33", "O17–H33"], "free_energy_at_25_C_kJ_per_mol": {"ωB97M-V": 66.3, "PBE0-D3(BJ)": 60.3, "r²SCAN-D4": 52.1, "LC-ωPBE-D3(BJ)": 59.9, "ωB97M-V in C-PCM": 95.6}, "energy_without_thermal_terms_by_ωB97M-V_kJ_per_mol": -6.9, "centre": "Si2", "centre's_charge": 1.96, "centre's_neighbours": [{"atoms": "Si2–O6", "group": "O(Si), which leaves", "length_ang": 1.806, "bond_order": 0.48, "charge": -0.94, "hydrogen_bonds_accepted": 1}, {"atoms": "Si2–F1", "group": "F", "length_ang": 1.694, "bond_order": 0.53, "charge": -0.63, "hydrogen_bonds_accepted": 0, "angle_from_the_leaving_atom": 177}, {"atoms": "Si2–F3", "group": "F", "length_ang": 1.636, "bond_order": 0.6, "charge": -0.59, "hydrogen_bonds_accepted": 0, "angle_from_the_leaving_atom": 88}, {"atoms": "Si2–O4", "group": "O(Si)", "length_ang": 1.651, "bond_order": 0.68, "charge": -1.01, "hydrogen_bonds_accepted": 0, "angle_from_the_leaving_atom": 88}, {"atoms": "Si2–O12", "group": "O(P)", "length_ang": 1.667, "bond_order": 0.64, "charge": -0.99, "hydrogen_bonds_accepted": 0, "angle_from_the_leaving_atom": 89}], "other_changing_bonds": [{"atoms": "O6–H33", "length_ang": 1.291, "bond_order": 0.34}, {"atoms": "O14–H36", "length_ang": 1.42, "bond_order": 0.26}, {"atoms": "O17–H33", "length_ang": 1.138, "bond_order": 0.49}, {"atoms": "O17–H36", "length_ang": 1.069, "bond_order": 0.58}]}, {"point": "intermediate 2", "what": "an adduct", "molecules": "Si₃H₉PO₆F₂ + 6 H₂O", "free_energy_at_25_C_kJ_per_mol": {"ωB97M-V": 60.7, "PBE0-D3(BJ)": 64.8, "r²SCAN-D4": 59.3, "LC-ωPBE-D3(BJ)": 61.0, "ωB97M-V in C-PCM": 73.6}, "energy_without_thermal_terms_by_ωB97M-V_kJ_per_mol": -14.1, "centre": "Si2", "centre's_charge": 1.99, "centre's_neighbours": [{"atoms": "Si2–O6", "group": "OH(Si), which leaves", "length_ang": 1.961, "bond_order": 0.35, "charge": -0.84, "hydrogen_bonds_accepted": 0}, {"atoms": "Si2–F1", "group": "F", "length_ang": 1.628, "bond_order": 0.6, "charge": -0.57, "hydrogen_bonds_accepted": 0, "angle_from_the_leaving_atom": 82}, {"atoms": "Si2–F3", "group": "F", "length_ang": 1.654, "bond_order": 0.57, "charge": -0.62, "hydrogen_bonds_accepted": 0, "angle_from_the_leaving_atom": 173}, {"atoms": "Si2–O4", "group": "O(Si)", "length_ang": 1.622, "bond_order": 0.74, "charge": -1.01, "hydrogen_bonds_accepted": 0, "angle_from_the_leaving_atom": 90}, {"atoms": "Si2–O12", "group": "O(P)", "length_ang": 1.653, "bond_order": 0.65, "charge": -0.98, "hydrogen_bonds_accepted": 0, "angle_from_the_leaving_atom": 85}]}, {"point": "saddle 3", "what": "Between the two ends of its descents, Si2–O6 breaks.", "unstable_mode_per_cm": "86i", "that_mode_mostly_changes": ["Si2–O6"], "free_energy_at_25_C_kJ_per_mol": {"ωB97M-V": 66.9, "PBE0-D3(BJ)": 69.1, "r²SCAN-D4": 62.4, "LC-ωPBE-D3(BJ)": 67.5, "ωB97M-V in C-PCM": 86.0}, "energy_without_thermal_terms_by_ωB97M-V_kJ_per_mol": -16.2, "centre": "Si2", "centre's_charge": 2.0, "centre's_neighbours": [{"atoms": "Si2–O6", "group": "OH(Si), which leaves", "length_ang": 2.164, "bond_order": 0.25, "charge": -0.85, "hydrogen_bonds_accepted": 0}, {"atoms": "Si2–F1", "group": "F", "length_ang": 1.614, "bond_order": 0.62, "charge": -0.57, "hydrogen_bonds_accepted": 0, "angle_from_the_leaving_atom": 80}, {"atoms": "Si2–F3", "group": "F", "length_ang": 1.64, "bond_order": 0.58, "charge": -0.6, "hydrogen_bonds_accepted": 0, "angle_from_the_leaving_atom": 174}, {"atoms": "Si2–O4", "group": "O(Si)", "length_ang": 1.611, "bond_order": 0.76, "charge": -1.01, "hydrogen_bonds_accepted": 0, "angle_from_the_leaving_atom": 85}, {"atoms": "Si2–O12", "group": "O(P)", "length_ang": 1.627, "bond_order": 0.7, "charge": -0.98, "hydrogen_bonds_accepted": 0, "angle_from_the_leaving_atom": 83}]}, {"point": "the products' complex", "molecules": "Si₂H₄PO₅F₂⁻ + SiH₄O + H₃O⁺ + 5 H₂O", "free_energy_at_25_C_kJ_per_mol": {"ωB97M-V": 48.3, "PBE0-D3(BJ)": 46.1, "r²SCAN-D4": 40.1, "LC-ωPBE-D3(BJ)": 48.6, "ωB97M-V in C-PCM": 67.6}, "energy_without_thermal_terms_by_ωB97M-V_kJ_per_mol": -30.4, "centre": "Si2", "centre's_charge": 2.06, "centre's_neighbours": [{"atoms": "Si2–O6", "group": "OH(Si), which leaves", "length_ang": 3.254, "bond_order": 0, "charge": -0.89, "hydrogen_bonds_accepted": 1}, {"atoms": "Si2–F1", "group": "F", "length_ang": 1.591, "bond_order": 0.65, "charge": -0.56, "hydrogen_bonds_accepted": 0}, {"atoms": "Si2–F3", "group": "F", "length_ang": 1.596, "bond_order": 0.65, "charge": -0.57, "hydrogen_bonds_accepted": 0}, {"atoms": "Si2–O4", "group": "O(Si)", "length_ang": 1.586, "bond_order": 0.79, "charge": -1.01, "hydrogen_bonds_accepted": 0}, {"atoms": "Si2–O12", "group": "O(P)", "length_ang": 1.609, "bond_order": 0.74, "charge": -0.99, "hydrogen_bonds_accepted": 0}]}], "barrier": {"at_25_C_kJ_per_mol": {"ωB97M-V": 66.9, "PBE0-D3(BJ)": 69.1, "r²SCAN-D4": 62.4, "LC-ωPBE-D3(BJ)": 67.5, "ωB97M-V in C-PCM": 95.6}, "range_over_the_methods_kJ_per_mol": 33.2, "that_range_as_percent_of_ωB97M-V's_barrier": 50, "by_ωB97M-V_it_runs": "from the separate reactants to saddle 3", "its_parts_by_ωB97M-V_kJ_per_mol": {"energy_in_a_vacuum": 34.2, "the_continuum": -50.4, "zero_point_energy": 15.0, "thermal_enthalpy": -5.5, "minus_T_times_entropy": 73.6}, "the_same_rise_by_the_structures'_B3LYP-D4_kJ_per_mol": 59.4}, "rates": [{"celsius": 25, "barrier_by_ωB97M-V_kJ_per_mol": 66.9, "log10_of_the_rate_per_second_with_1_mol_per_L_of_etchant": {"ωB97M-V": 1.1, "PBE0-D3(BJ)": 0.7, "r²SCAN-D4": 1.9, "LC-ωPBE-D3(BJ)": 1.0, "ωB97M-V in C-PCM": -3.9}, "log10_of_the_dilute_rate_constant_from_the_separate_reactants_by_ωB97M-V_L_per_mol_s": 1.1}, {"celsius": 80, "barrier_by_ωB97M-V_kJ_per_mol": 79.9, "log10_of_the_rate_per_second_with_1_mol_per_L_of_etchant": {"ωB97M-V": 1.1, "PBE0-D3(BJ)": 0.7, "r²SCAN-D4": 1.7, "LC-ωPBE-D3(BJ)": 1.0, "ωB97M-V in C-PCM": -3.2}}, {"celsius": 160, "barrier_by_ωB97M-V_kJ_per_mol": 99.0, "log10_of_the_rate_per_second_with_1_mol_per_L_of_etchant": {"ωB97M-V": 1.0, "PBE0-D3(BJ)": 0.8, "r²SCAN-D4": 1.6, "LC-ωPBE-D3(BJ)": 1.0, "ωB97M-V in C-PCM": -2.5}}], "another_path": {"mechanism": "associative: the centre takes a new group, and the bond breaks afterwards", "points": ["the reactants' complex", "saddle 1", "intermediate 1", {"point": "saddle 4", "what": "Between the two ends of its descents, Si2–O6 breaks and H27 moves from O11 to O6.", "unstable_mode_per_cm": "126i", "that_mode_mostly_changes": ["Si2–O6"], "free_energy_at_25_C_kJ_per_mol": {"ωB97M-V": 68.8, "PBE0-D3(BJ)": 68.7, "r²SCAN-D4": 64.7, "LC-ωPBE-D3(BJ)": 67.3, "ωB97M-V in C-PCM": 88.9}, "energy_without_thermal_terms_by_ωB97M-V_kJ_per_mol": -11.9, "centre": "Si2", "centre's_charge": 2.0, "centre's_neighbours": [{"atoms": "Si2–O6", "group": "OH(Si), which leaves", "length_ang": 2.231, "bond_order": 0.22, "charge": -0.87, "hydrogen_bonds_accepted": 0}, {"atoms": "Si2–F1", "group": "F", "length_ang": 1.639, "bond_order": 0.58, "charge": -0.59, "hydrogen_bonds_accepted": 1, "angle_from_the_leaving_atom": 175}, {"atoms": "Si2–F3", "group": "F", "length_ang": 1.605, "bond_order": 0.64, "charge": -0.56, "hydrogen_bonds_accepted": 0, "angle_from_the_leaving_atom": 80}, {"atoms": "Si2–O4", "group": "O(Si)", "length_ang": 1.619, "bond_order": 0.74, "charge": -1.0, "hydrogen_bonds_accepted": 1, "angle_from_the_leaving_atom": 84}, {"atoms": "Si2–O12", "group": "O(P)", "length_ang": 1.622, "bond_order": 0.72, "charge": -0.98, "hydrogen_bonds_accepted": 0, "angle_from_the_leaving_atom": 85}], "other_changing_bonds": [{"atoms": "O6–H27", "length_ang": 1.021, "bond_order": 0.65}, {"atoms": "O11–H27", "length_ang": 1.538, "bond_order": 0.17}]}, "the products' complex"], "barrier_at_25_C_kJ_per_mol": {"ωB97M-V": 68.8, "PBE0-D3(BJ)": 68.7, "r²SCAN-D4": 64.7, "LC-ωPBE-D3(BJ)": 67.3, "ωB97M-V in C-PCM": 88.9}}, "other_minima": [{"point": "intermediate 3", "what": "an adduct", "molecules": "Si₃H₁₀PO₇F₂⁻ + H₃O⁺ + 4 H₂O", "free_energy_at_25_C_kJ_per_mol": {"ωB97M-V": 42.3, "PBE0-D3(BJ)": 50.4, "r²SCAN-D4": 38.2, "LC-ωPBE-D3(BJ)": 39.9, "ωB97M-V in C-PCM": 61.5}, "energy_without_thermal_terms_by_ωB97M-V_kJ_per_mol": -50.4, "centre": "Si2", "centre's_charge": 1.88, "centre's_neighbours": [{"atoms": "Si2–O6", "group": "O(Si), which leaves", "length_ang": 1.76, "bond_order": 0.54, "charge": -0.98, "hydrogen_bonds_accepted": 1}, {"atoms": "Si2–F1", "group": "F", "length_ang": 1.715, "bond_order": 0.49, "charge": -0.61, "hydrogen_bonds_accepted": 1, "angle_from_the_leaving_atom": 174}, {"atoms": "Si2–F3", "group": "F", "length_ang": 1.702, "bond_order": 0.5, "charge": -0.61, "hydrogen_bonds_accepted": 0, "angle_from_the_leaving_atom": 90}, {"atoms": "Si2–O4", "group": "O(Si)", "length_ang": 1.736, "bond_order": 0.56, "charge": -0.99, "hydrogen_bonds_accepted": 1, "angle_from_the_leaving_atom": 94}, {"atoms": "Si2–O12", "group": "O(P)", "length_ang": 1.766, "bond_order": 0.52, "charge": -0.97, "hydrogen_bonds_accepted": 0, "angle_from_the_leaving_atom": 91}, {"atoms": "Si2–O15", "group": "OH₂", "length_ang": 1.901, "bond_order": 0.4, "charge": -0.69, "hydrogen_bonds_accepted": 0, "angle_from_the_leaving_atom": 89}]}], "ways_into_side_wells": [{"from": "intermediate 1", "to": "intermediate 3", "point": "saddle 5", "what": "Between the two ends of its descents, Si2–O15 forms.", "unstable_mode_per_cm": "51i", "that_mode_mostly_changes": ["Si2–O15"], "free_energy_at_25_C_kJ_per_mol": {"ωB97M-V": 57.5, "PBE0-D3(BJ)": 63.3, "r²SCAN-D4": 53.8, "LC-ωPBE-D3(BJ)": 58.7, "ωB97M-V in C-PCM": 73.8}, "energy_without_thermal_terms_by_ωB97M-V_kJ_per_mol": -27.6, "centre": "Si2", "centre's_charge": 1.94, "centre's_neighbours": [{"atoms": "Si2–O6", "group": "O(Si), which leaves", "length_ang": 1.665, "bond_order": 0.65, "charge": -1.01, "hydrogen_bonds_accepted": 1}, {"atoms": "Si2–F1", "group": "F", "length_ang": 1.662, "bond_order": 0.56, "charge": -0.58, "hydrogen_bonds_accepted": 1, "angle_from_the_leaving_atom": 106}, {"atoms": "Si2–F3", "group": "F", "length_ang": 1.699, "bond_order": 0.51, "charge": -0.61, "hydrogen_bonds_accepted": 0, "angle_from_the_leaving_atom": 96}, {"atoms": "Si2–O4", "group": "O(Si)", "length_ang": 1.69, "bond_order": 0.64, "charge": -0.99, "hydrogen_bonds_accepted": 1, "angle_from_the_leaving_atom": 109}, {"atoms": "Si2–O12", "group": "O(P)", "length_ang": 1.757, "bond_order": 0.54, "charge": -0.97, "hydrogen_bonds_accepted": 0, "angle_from_the_leaving_atom": 97}, {"atoms": "Si2–O15", "group": "OH₂", "length_ang": 2.99, "bond_order": 0.06, "charge": -0.74, "hydrogen_bonds_accepted": 1, "angle_from_the_leaving_atom": 177}]}], "net_reaction": {"about": "That bond's reaction with the neutral reagent, between separate molecules in the continuum with no explicit water, each at 1 mol/L but for water, which is pure. Against eight measured equilibria, ωB97M-V's net reactions are 28 kJ/mol (109%) too favourable for the four in which HF replaces a borate's OH, and 6 (47%) off on average for the rest.", "smiles": "F[Si](F)(O[SiH3])O[SiH3] + O=P(O)(O)O >> O=P(O)(O)O[Si](F)(F)O[SiH3] + O[SiH3]", "free_energy_at_25_C_kJ_per_mol": {"ωB97M-V": 22.4, "PBE0-D3(BJ)": 22.9, "r²SCAN-D4": 22.5, "LC-ωPBE-D3(BJ)": 22.6, "CCSD(T)": 23.3, "ωB97M-V in C-PCM": 24.5}, "energy_without_thermal_terms_by_ωB97M-V_kJ_per_mol": 15.6}, "other_saddles_or_held_points": {"about": "These are the structures' own B3LYP-D4 energies, with no thermal terms, above the reactants' complex. None is on the paths above.", "list": [{"between": ["intermediate 3", "an adduct"], "is_a_saddle": true, "energy_kJ_per_mol": 15.1, "changing_bonds_ang": ["O–H 1.16", "O–H 1.26"]}, {"between": ["intermediate 3", "an adduct"], "is_a_saddle": true, "energy_kJ_per_mol": 26.3, "changing_bonds_ang": ["O–H 1.10", "O–H 1.16", "O–H 1.26", "O–H 1.36"]}, {"between": ["the products' complex", "intermediate 3"], "is_a_saddle": true, "energy_kJ_per_mol": 34.7, "changing_bonds_ang": ["Si–O 3.08", "O–H 1.45", "O–H 1.06"]}, {"between": ["the products' complex", "an adduct"], "is_a_saddle": true, "energy_kJ_per_mol": 35.7, "changing_bonds_ang": ["Si–O 2.87"]}]}, "starts_in_the_search": 9087, "series": ["Si–OSiH₃, with F or OSiH₃ on the centre, in which what changes is the number of OSiH₃ groups on the centre", "Si(OSiH₃)–OSiH₃, with OH or F on the centre, in which what changes is the number of F groups on the centre", "Si(OSiH₃)F₂–OSiH₃ with each etchant"], "structures_ang": {"the separate cluster": ["F 0.261 2.665 0.626", "Si -0.542 1.388 0.104", "F -1.991 1.951 -0.260", "O 0.155 0.840 -1.214", "Si 0.895 -0.224 -2.245", "O -0.681 0.331 1.283", "Si -0.407 -1.057 2.145", "H 0.279 -0.064 -3.579", "H 0.693 -1.600 -1.737", "H 2.336 0.105 -2.293", "H 0.588 -1.880 1.422", "H 0.105 -0.674 3.479", "H -1.691 -1.781 2.269"], "the reactants' complex": ["F -2.626 1.320 -0.137", "Si -3.042 -0.157 0.294", "F -4.615 -0.203 -0.006", "O -2.328 -1.210 -0.676", "Si -2.021 -2.806 -1.034", "O -2.866 -0.402 1.855", "Si -2.043 -0.262 3.289", "O 0.651 -2.017 0.998", "P 1.066 -0.590 0.528", "O -0.157 0.281 0.958", "O 2.289 -0.192 1.442", "O 1.400 -0.500 -0.927", "O 3.006 2.271 0.907", "O 0.230 2.785 0.771", "O -0.506 0.399 -2.668", "O 1.657 -4.055 -0.221", "O 2.701 1.852 -1.728", "O 0.101 2.949 -1.952", "H -0.736 -2.862 -1.757", "H -1.967 -3.587 0.220", "H -3.118 -3.300 -1.896", "H -3.044 -0.503 4.353", "H -1.491 1.101 3.427", "H -0.982 -1.285 3.369", "H 1.083 -2.799 0.509", "H -0.028 1.307 0.890", "H 2.638 0.747 1.288", "H 3.050 2.226 -0.088", "H 3.842 2.652 1.214", "H 0.143 2.955 -0.200", "H 1.194 2.833 0.945", "H -1.349 0.054 -2.338", "H 0.166 0.013 -2.055", "H 2.628 -4.074 -0.207", "H 1.420 -4.021 -1.163", "H 1.909 2.400 -1.916", "H 2.316 0.969 -1.526", "H -0.250 2.078 -2.272", "H -0.324 3.633 -2.490"], "saddle 1": ["F -2.933 -2.225 -1.782", "Si -1.672 -1.315 -1.257", "F -0.555 -2.034 -2.152", "O -2.189 0.127 -1.728", "Si -2.268 1.772 -1.675", "O -1.701 -1.720 0.319", "Si -2.880 -2.092 1.438", "O 2.257 -0.921 -1.836", "P 1.474 0.230 -1.161", "O 0.165 -0.173 -0.543", "O 2.443 0.829 -0.071", "O 1.319 1.283 -2.307", "O 1.901 -0.587 2.579", "O 1.134 3.701 -1.441", "O 0.757 -2.812 1.395", "O 2.299 -3.190 -0.747", "O 1.351 2.856 1.173", "O -0.371 0.935 1.919", "H -3.699 2.146 -1.744", "H -1.553 2.327 -2.845", "H -1.678 2.287 -0.422", "H -2.286 -1.866 2.771", "H -3.279 -3.509 1.286", "H -4.047 -1.206 1.227", "H 2.383 -0.236 1.809", "H -1.307 1.022 2.150", "H 2.094 1.637 0.431", "H 1.199 -2.066 1.869", "H 1.076 -0.056 2.581", "H 1.204 2.256 -2.005", "H 0.309 4.165 -1.651", "H -0.033 -2.400 0.996", "H 2.247 -1.863 -1.386", "H 1.877 -3.859 -1.308", "H 1.719 -3.114 0.066", "H 1.831 3.287 1.896", "H 1.124 3.562 -0.465", "H 0.626 2.318 1.585", "H -0.337 0.504 1.032"], "intermediate 1": ["F -2.791 -0.737 -1.459", "Si -1.238 -0.192 -0.968", "F -1.776 1.348 -1.150", "O -0.512 -0.960 -2.229", "Si -0.959 -1.994 -3.433", "O -1.466 -0.918 0.536", "Si -2.818 -1.737 1.103", "O 2.545 -0.236 -1.472", "P 1.676 0.848 -0.941", "O 0.307 0.420 -0.372", "O 2.405 1.559 0.275", "O 1.436 1.936 -2.054", "O 1.956 -0.103 2.639", "O -0.209 3.735 -1.121", "O 0.820 -2.058 1.482", "O 2.167 -2.696 -0.543", "O 0.735 3.216 1.439", "O -0.546 1.090 2.578", "H -1.899 -1.341 -4.376", "H -1.586 -3.215 -2.872", "H 0.279 -2.367 -4.156", "H -2.464 -2.120 2.489", "H -3.075 -2.954 0.305", "H -4.000 -0.849 1.122", "H 2.373 0.405 1.916", "H -0.884 0.471 1.902", "H 1.843 2.260 0.737", "H 1.346 -1.301 1.962", "H 1.125 0.395 2.820", "H 0.820 2.690 -1.758", "H -1.005 3.175 -1.156", "H -0.010 -1.627 1.139", "H 1.371 -2.359 0.640", "H 2.323 -1.806 -0.967", "H 1.641 -3.206 -1.178", "H 1.041 3.858 2.098", "H 0.064 3.697 -0.175", "H 0.186 2.552 1.926", "H -1.222 1.121 3.273"], "saddle 2": ["F -2.102 0.970 1.874", "Si -1.743 0.545 0.274", "F -3.142 -0.300 0.204", "O -1.643 2.126 -0.193", "Si -1.768 3.614 0.511", "O -1.444 0.077 -1.444", "Si -1.155 1.117 -2.714", "O -0.760 -2.256 2.257", "P 0.217 -1.189 1.867", "O 1.567 -1.671 1.343", "O 0.441 -0.246 3.116", "O -0.365 -0.289 0.701", "O 1.687 -2.136 -1.110", "O -1.901 -3.530 0.238", "O 1.776 1.926 2.497", "O 2.711 0.094 -1.814", "O -0.977 -2.290 -1.709", "O 3.307 0.387 0.827", "H -3.131 3.825 1.056", "H -1.505 4.609 -0.554", "H -0.769 3.774 1.593", "H -0.964 0.230 -3.889", "H -2.300 2.016 -2.969", "H 0.087 1.898 -2.506", "H 2.282 2.311 3.229", "H 4.221 0.201 1.089", "H 0.958 0.602 2.927", "H 0.755 -2.250 -1.429", "H 1.630 -1.989 -0.062", "H -1.506 -3.069 1.038", "H -2.862 -3.421 0.315", "H 2.448 1.511 1.902", "H -1.229 -1.183 -1.618", "H 2.045 -1.245 -1.489", "H 2.998 0.346 -0.900", "H -1.413 -2.839 -0.903", "H -1.312 -2.643 -2.551", "H 2.080 0.780 -2.085", "H 2.781 -0.413 1.083"], "intermediate 2": ["F -2.886 1.080 0.878", "Si -1.895 0.079 0.062", "F -2.835 -1.227 0.442", "O -2.048 -0.060 -1.547", "Si -1.655 0.677 -2.973", "O -0.865 1.729 -0.191", "Si -1.335 3.308 0.212", "O -0.498 -2.988 1.388", "P 0.093 -1.652 1.640", "O 1.629 -1.555 1.346", "O -0.102 -1.225 3.129", "O -0.512 -0.493 0.763", "O 2.223 -1.197 -1.057", "O -1.315 -3.738 -1.104", "O 0.390 1.270 3.531", "O 1.623 1.486 -0.635", "O 0.419 -2.357 -2.683", "O 2.552 1.088 1.859", "H -0.190 0.847 -3.092", "H -2.313 2.003 -3.049", "H -2.153 -0.192 -4.061", "H -2.613 3.596 -0.465", "H -1.454 3.447 1.677", "H -0.251 4.170 -0.305", "H 0.616 1.492 4.448", "H 2.463 0.113 1.809", "H 0.092 -0.240 3.339", "H 1.561 -1.632 -1.662", "H 1.884 -1.468 0.322", "H -1.173 -4.694 -1.175", "H -1.029 -3.502 -0.188", "H 1.227 1.373 3.017", "H 0.144 1.609 -0.393", "H 2.043 -0.232 -1.115", "H 2.001 2.228 -1.132", "H -0.214 -2.894 -2.139", "H 0.843 -2.992 -3.279", "H 2.065 1.481 0.255", "H 3.467 1.263 2.128"], "saddle 3": ["F -2.861 0.709 0.946", "Si -1.903 -0.252 0.070", "F -2.751 -1.616 0.404", "O -2.078 -0.258 -1.532", "Si -1.722 0.568 -2.920", "O -0.921 1.654 -0.226", "Si -1.499 3.169 0.210", "O -0.227 -3.080 1.499", "P 0.290 -1.689 1.667", "O 1.765 -1.470 1.379", "O -0.081 -1.187 3.119", "O -0.458 -0.659 0.695", "O 2.231 -1.017 -1.086", "O -1.061 -3.758 -0.977", "O 0.431 1.358 3.468", "O 1.643 1.509 -0.714", "O 0.561 -2.272 -2.511", "O 2.554 1.111 1.762", "H -2.177 -0.283 -4.042", "H -0.270 0.817 -3.034", "H -2.457 1.854 -2.943", "H -0.553 4.164 -0.345", "H -2.841 3.333 -0.387", "H -1.566 3.300 1.681", "H 0.679 1.596 4.374", "H 2.397 0.134 1.690", "H 0.117 -0.210 3.301", "H 1.540 -1.537 -1.669", "H 2.078 -1.276 -0.097", "H -0.766 -3.553 -0.052", "H -1.967 -3.415 -1.021", "H 1.261 1.429 2.938", "H 0.065 1.589 -0.427", "H 2.009 -0.035 -1.117", "H 2.016 2.231 -1.245", "H -0.055 -2.833 -1.958", "H 1.014 -2.888 -3.106", "H 2.083 1.541 0.179", "H 3.479 1.222 2.028"], "the products' complex": ["F -2.572 -1.136 -0.519", "Si -1.955 -0.363 0.727", "F -2.807 -0.887 1.971", "O -2.170 1.203 0.589", "Si -1.682 2.762 0.300", "O -0.528 0.486 -2.071", "Si -1.605 0.951 -3.245", "O 0.303 -3.001 1.941", "P 0.593 -1.538 1.952", "O 1.974 -1.087 1.533", "O 0.209 -0.943 3.362", "O -0.415 -0.788 0.924", "O 2.513 -1.045 -0.962", "O -0.643 -3.909 -0.434", "O 0.182 1.661 3.326", "O 1.950 1.405 -1.314", "O 0.391 -2.062 -2.054", "O 2.178 1.654 1.446", "H -0.210 2.837 0.311", "H -2.262 3.610 1.363", "H -2.211 3.166 -1.021", "H -1.252 2.331 -3.647", "H -1.510 0.036 -4.409", "H -2.995 0.935 -2.727", "H 0.457 2.093 4.150", "H 2.228 0.669 1.524", "H 0.224 0.071 3.418", "H 1.735 -1.520 -1.415", "H 2.338 -1.128 0.048", "H -0.335 -3.622 0.464", "H -1.611 -3.869 -0.394", "H 0.913 1.831 2.682", "H -0.255 -0.468 -2.058", "H 2.360 -0.034 -1.162", "H 1.005 1.266 -1.558", "H -0.035 -2.760 -1.474", "H 0.502 -2.463 -2.929", "H 1.953 1.673 -0.366", "H 3.044 1.984 1.730"], "saddle 4": ["F 0.216 -1.030 -1.977", "Si -0.778 -0.717 -0.712", "F -0.918 -2.249 -0.253", "O -1.993 -0.021 -1.526", "Si -3.587 0.426 -1.288", "O -2.147 -0.492 1.035", "Si -2.801 -1.698 1.996", "O 1.545 1.109 2.051", "P 0.322 1.495 1.123", "O 0.718 2.696 0.315", "O -0.964 1.572 1.899", "O 0.229 0.227 0.139", "O 1.385 2.434 -2.107", "O 3.561 -0.097 0.457", "O -0.803 1.863 -3.388", "O 2.753 0.280 -2.123", "O 1.279 -1.139 3.291", "O 2.433 -2.516 1.248", "H -4.380 -0.725 -0.810", "H -3.671 1.565 -0.352", "H -4.062 0.843 -2.626", "H -3.767 -1.069 2.926", "H -3.483 -2.655 1.103", "H -1.732 -2.373 2.770", "H 1.399 0.257 2.599", "H 1.109 2.563 -1.117", "H -1.819 0.359 1.496", "H 1.975 1.584 -2.132", "H 0.539 2.219 -2.630", "H 4.483 0.078 0.701", "H 3.013 0.460 1.050", "H -0.638 1.524 -4.282", "H -1.233 1.128 -2.908", "H 2.034 -0.372 -2.198", "H 3.100 0.158 -1.203", "H 0.353 -1.392 3.433", "H 1.615 -1.744 2.579", "H 1.836 -2.826 0.550", "H 2.882 -1.724 0.873"], "intermediate 3": ["F 2.511 -0.697 -0.880", "Si 1.052 -0.896 0.000", "F 1.798 -2.177 0.835", "O 1.516 0.308 1.161", "Si 2.570 0.259 2.424", "O -0.468 -1.266 0.807", "Si -0.767 -2.529 1.836", "O 0.343 2.414 0.227", "P 0.168 1.800 -1.233", "O -1.088 2.265 -1.877", "O 1.390 2.295 -2.087", "O 0.239 0.271 -1.047", "O -2.079 2.432 1.612", "O -1.849 -2.163 -2.187", "O 0.593 -2.150 -1.353", "O -2.583 0.129 0.599", "O 3.701 1.695 -1.054", "O -2.936 0.366 -1.942", "H 2.067 -0.605 3.519", "H 2.699 1.648 2.929", "H 3.906 -0.229 2.003", "H -0.522 -3.838 1.182", "H 0.025 -2.442 3.084", "H -2.206 -2.438 2.183", "H 0.837 1.738 0.791", "H 4.437 1.714 -1.686", "H 2.315 2.116 -1.706", "H -2.692 3.130 1.334", "H -1.231 2.629 1.158", "H -2.403 -2.710 -1.608", "H -0.383 -2.157 -1.658", "H -1.693 -0.392 0.648", "H 0.846 -3.067 -1.159", "H -2.818 0.232 -0.387", "H -2.427 1.063 0.996", "H -2.252 -1.263 -2.152", "H 3.474 0.746 -0.941", "H -2.302 1.128 -2.056", "H -3.789 0.639 -2.313"], "saddle 5": ["F 0.089 -1.728 -1.168", "Si 1.056 -0.740 -0.245", "F 1.639 -2.158 0.487", "O 1.210 0.060 1.236", "Si 1.838 -0.455 2.687", "O 2.417 -0.441 -1.157", "Si 3.732 -1.398 -1.492", "O 0.047 2.348 0.890", "P -0.362 2.036 -0.607", "O -1.812 2.295 -0.844", "O 0.463 2.981 -1.544", "O 0.082 0.582 -0.871", "O -2.195 -1.005 -2.572", "O -2.047 0.809 2.683", "O -1.348 -1.444 1.387", "O 2.930 2.240 -1.673", "O -3.552 1.207 0.648", "O -3.580 -1.199 -0.286", "H 1.054 -1.572 3.258", "H 1.745 0.718 3.587", "H 3.258 -0.850 2.541", "H 3.299 -2.698 -2.056", "H 4.535 -0.660 -2.493", "H 4.544 -1.624 -0.275", "H 0.579 1.573 1.238", "H -2.885 1.679 0.016", "H 1.456 2.752 -1.617", "H -2.344 -1.694 -3.237", "H -3.170 -1.181 -1.194", "H -1.335 1.452 2.529", "H -1.691 -0.051 2.331", "H -1.320 -1.210 -2.185", "H -1.199 -2.300 1.814", "H 3.300 2.316 -2.566", "H 2.799 1.275 -1.525", "H -3.021 1.088 1.525", "H -3.661 0.265 0.271", "H -4.400 -1.711 -0.354", "H -2.150 -1.556 0.833"]}, "run_times": ["search by a learned potential (OrbMol-v2) plus a model of solvation (39 atoms): 853 s on 32 vCPUs (AMD EPYC).", "convergence of saddles, with the descents to their ends, by B3LYP-D4 in C-PCM water, in PySCF, 9 runs (39 atoms): 1,153 to 2,079 s each on 16 vCPUs (AMD EPYC, Intel Xeon).", "relaxation of the lowest candidates by B3LYP-D4 in C-PCM water, in PySCF, 7 runs (39 atoms): 152 to 1,141 s each on 16 vCPUs (AMD EPYC, Intel Xeon).", "vibrations by B3LYP-D4 in C-PCM water, in PySCF, 22 runs (39 atoms): 1,068 to 1,673 s each on 32 vCPUs (AMD EPYC, Intel Xeon).", "def2-TZVPD single points in PySCF, in four functionals in SMD water, and in ωB97M-V also in C-PCM and a vacuum, 15 runs (39 atoms): 939 to 1,966 s each on 16 vCPUs (AMD EPYC, Intel Xeon).", "search by a learned potential (OrbMol-v2) plus a model of solvation, 5 runs (13 to 26 atoms): 125 to 1,265 s each on 16 vCPUs (AMD EPYC).", "relaxation of the lowest candidates by B3LYP-D4 in C-PCM water, in PySCF, 3 runs (6 to 13 atoms): 17 to 272 s each on 4 vCPUs (AMD EPYC).", "vibrations by B3LYP-D4 in C-PCM water, in PySCF, 4 runs (13 to 26 atoms): 110 to 778 s each on 16 vCPUs (AMD EPYC, Intel Xeon).", "relaxation of the lowest candidates by B3LYP-D4 in C-PCM water, in PySCF, 3 runs (15 to 26 atoms): 228 to 778 s each on 8 vCPUs (AMD EPYC).", "def2-TZVPD single points in PySCF, in four functionals in SMD water, and in ωB97M-V also in C-PCM and a vacuum, 6 runs (6 to 26 atoms): 39 to 909 s each on 4 vCPUs (AMD EPYC).", "search by a learned potential (OrbMol-v2) plus a model of solvation, 2 runs (6 to 8 atoms): 18 to 161 s each on 4 vCPUs (AMD EPYC).", "vibrations by B3LYP-D4 in C-PCM water, in PySCF, 2 runs (6 to 8 atoms): 21 to 79 s each on 4 vCPUs (AMD EPYC)."]}